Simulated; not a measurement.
{"formula": "GaPO2S2", "space_group": "C2", "property": "Bader charges", "method": {"name": "r²SCAN, with Bader's analysis of the density", "program": "our DFT code", "known_error": "In our tests on over 100 crystals, our DFT code's and VASP's mean charges of an element differed by 0.01 e in the median, and by about 0.3 e at most, in perchlorates, where our DFT code's match a calculation with all the electrons."}, "notes": ["A Bader charge is not an oxidation state: in a salt it's usually smaller, and in an alloy it also counts how the atoms share the space.", "Our own script averages the atoms' charges, and gives any maximum of the density on a bond between two like atoms of a non-metal or metalloid to those atoms.", "The remaining notes are on the crystal's structure and ground state.", "The gap in r²SCAN is typically 20 to 30% too narrow, by our tests."], "values": {"mean_charges_e": {"Ga": 1.67, "P": 2.92, "O": -1.48, "S": -0.82}, "mean_basin_volumes_Å3": {"Ga": 11.1, "P": 6.0, "O": 16.4, "S": 30.9}}, "structure": {"cell": {"a": 7.231, "b": 8.285, "c": 4.821, "beta": 128.29}, "sites": [["Ga", "2a", 0, 0, 0], ["P", "2b", 0, 0.2369, 0.5], ["O", "4c", 0.1255, 0.1356, 0.8394], ["S", "4c", 0.2332, 0.3713, 0.49]], "relaxed_in": "r²SCAN", "starting_structure": "a calculated one from the Open Quantum Materials Database"}, "ground_state": {"method": "r²SCAN", "program": "our DFT code", "energy_above_hull_meV_per_atom": 77, "magnetic_order": "none"}, "run_times": {"this_property": ["Our DFT code, r²SCAN single point with Bader charges (6 atoms, 360 k-points): 10 s on 4 vCPUs (AMD EPYC)."]}}